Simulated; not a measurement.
{"material": "amorphous Hf₀.₈Mg₀.₂O₁.₈ on monolayer MoSe₂", "family": "amorphous insulators on monolayer channels", "design": {"channel": "MoSe2", "host": "Hf", "guest": "Mg", "share": 0.2, "nitrogen": 0}, "what": "one cell of amorphous Hf₀.₈Mg₀.₂O₁.₈", "formula": "Hf28Mg7O63", "method": "Quenched from the melt with the learned potential PET-MAD, which also gave the vibrations, and relaxed with its cell in r²SCAN (our DFT code). The gap with vibrations is from one snapshot, so its difference from the gap at rest is noisy. A gap is at Γ. It passes over one filled level for every 20 anions, and up to as many empty ones that are spread over fewer than ten atoms. The optical permittivity is from r²SCAN in VASP.", "check_against_measurements": {"summary": "This method failed its check, against 20 barriers for holes by photoemission on MoS₂ and WS₂ of one or more layers. A change of insulator was 1.31 eV off (root mean square), where 0.5 was allowed and predicting no change gives 1.28. The values were 1.0 eV off, and the worst, one each of TiO₂ and ZnO, 2.5 eV. Three changes of channel on silica were 0.95 eV off, against 0.57. Six conduction edges by internal photoemission were from 0.4 eV too low to 1.4 eV too high. These figures are from before hydrogen was tethered to the anions in the melt. The channel's gap, which the barrier for electrons subtracts, is unchecked, as are the density, the permittivity and the bonds.", "properties": {}}, "caveats": ["By our own rule, a cell is partly crystallised if its cations' strongest Bragg peak is over half a perfect crystal's. Glassy ones have 0.15 to 0.4 of it, and some lie between.", "The hybrid's gaps of these glasses can miss those of real films by about 2 eV either way. Silica's is 9.9 eV against a measured 8.9 (Afanas'ev and Stesmans, 2000)."], "quench_ps": 14.1, "partly_crystallised": false, "density_g_cm3": 8.038, "optical_permittivity_zz": 3.842, "gap_ev": {"r2scan": 4.536, "hse06": 5.593, "dielectric_dependent_pbe0": 6.434, "dielectric_dependent_pbe0_with_vibrations": 6.142}, "cations": {"Hf": {"anions_around": 6.143, "median_bond_angstrom": 2.081}, "Mg": {"anions_around": 5.0, "median_bond_angstrom": 2.05}}, "largest_force_left_ev_angstrom": 0.046, "structure_from_learned_potential": {"lattice_angstrom": [[10.883, 0.0, 0.0], [0.0, 10.883, 0.0], [0.0, 0.0, 10.883]], "sites_fractional": [["Hf", 0.1328, 0.4379, 0.2477], ["Hf", 0.0432, 0.8808, 0.3211], ["Hf", 0.5183, 0.5089, 0.211], ["Mg", 0.94, 0.4066, 0.459], ["Hf", 0.3202, 0.6931, 0.3521], ["O", 0.598, 0.5449, 0.569], ["O", 0.8937, 0.2241, 0.9018], ["Hf", 0.9414, 0.0189, 0.9029], ["O", 0.2627, 0.607, 0.7194], ["O", 0.0015, 0.2951, 0.3156], ["O", 0.5543, 0.073, 0.1973], ["O", 0.1465, 0.8656, 0.1641], ["O", 0.2167, 0.2193, 0.7923], ["Hf", 0.135, 0.2011, 0.4373], ["O", 0.6797, 0.7916, 0.9977], ["O", 0.202, 0.7701, 0.9565], ["O", 0.3921, 0.4477, 0.6135], ["O", 0.6847, 0.8293, 0.2489], ["Mg", 0.9327, 0.9268, 0.64], ["O", 0.5104, 0.2798, 0.7813], ["Mg", 0.8428, 0.5916, 0.2616], ["O", 0.1534, 0.7576, 0.4036], ["Hf", 0.7614, 0.6196, 0.5788], ["O", 0.3556, 0.355, 0.0792], ["Hf", 0.4458, 0.6246, 0.6581], ["O", 0.5665, 0.2895, 0.5092], ["Hf", 0.2255, 0.3987, 0.711], ["Hf", 0.5119, 0.8865, 0.2223], ["O", 0.6158, 0.0388, 0.8884], ["O", 0.9557, 0.8489, 0.9905], ["O", 0.0003, 0.0945, 0.7231], ["O", 0.7353, 0.2194, 0.7034], ["O", 0.3832, 0.5146, 0.3626], ["O", 0.5416, 0.5431, 0.0283], ["O", 0.5107, 0.9708, 0.6686], ["Hf", 0.8986, 0.154, 0.2444], ["Hf", 0.7564, 0.9024, 0.4193], ["O", 0.089, 0.3233, 0.0728], ["O", 0.1198, 0.0581, 0.9442], ["O", 0.3635, 0.8866, 0.335], ["Hf", 0.4951, 0.9047, 0.8734], ["O", 0.5039, 0.3167, 0.2822], ["O", 0.0405, 0.4025, 0.7636], ["O", 0.7711, 0.6623, 0.7576], ["Hf", 0.2467, 0.9431, 0.028], ["Hf", 0.4802, 0.391, 0.9277], ["Hf", 0.6618, 0.6311, 0.9033], ["Hf", 0.2287, 0.2567, 0.9806], ["O", 0.2452, 0.2863, 0.5607], ["O", 0.8739, 0.9634, 0.2699], ["Hf", 0.186, 0.0444, 0.7397], ["O", 0.3215, 0.9599, 0.8418], ["O", 0.0998, 0.4958, 0.4155], ["O", 0.2978, 0.4103, 0.8746], ["O", 0.5151, 0.7364, 0.801], ["O", 0.5598, 0.5082, 0.7946], ["Hf", 0.127, 0.7085, 0.7906], ["Hf", 0.8113, 0.8626, 0.1087], ["O", 0.6913, 0.7698, 0.5156], ["O", 0.8145, 0.4307, 0.6487], ["O", 0.7847, 0.0138, 0.5605], ["O", 0.7676, 0.1681, 0.3596], ["O", 0.0032, 0.649, 0.6641], ["O", 0.0715, 0.0634, 0.331], ["Hf", 0.9193, 0.269, 0.7135], ["Mg", 0.034, 0.6538, 0.4887], ["Hf", 0.4053, 0.9646, 0.5057], ["O", 0.0826, 0.8833, 0.7459], ["O", 0.9372, 0.8409, 0.4742], ["O", 0.8733, 0.5734, 0.4371], ["O", 0.3942, 0.7451, 0.5259], ["O", 0.2424, 0.3005, 0.3225], ["O", 0.8316, 0.0441, 0.058], ["O", 0.996, 0.2589, 0.5452], ["O", 0.9341, 0.7456, 0.2081], ["O", 0.3106, 0.1161, 0.0697], ["O", 0.6811, 0.531, 0.2534], ["Hf", 0.6793, 0.0463, 0.7077], ["Hf", 0.3893, 0.3445, 0.4487], ["Hf", 0.9137, 0.3828, 0.0241], ["Mg", 0.9135, 0.5454, 0.7877], ["O", 0.1989, 0.6071, 0.1951], ["O", 0.4614, 0.6963, 0.2299], ["O", 0.4063, 0.137, 0.4341], ["O", 0.4309, 0.8911, 0.0504], ["O", 0.8199, 0.2758, 0.1292], ["O", 0.8173, 0.95, 0.7856], ["Hf", 0.0754, 0.6952, 0.0795], ["Hf", 0.5847, 0.1641, 0.3606], ["O", 0.034, 0.6087, 0.9181], ["Hf", 0.6159, 0.3684, 0.666], ["O", 0.8002, 0.4972, 0.9352], ["Mg", 0.451, 0.211, 0.1361], ["Mg", 0.706, 0.1657, 0.0012], ["O", 0.578, 0.2784, 0.026], ["O", 0.2324, 0.0255, 0.5629], ["O", 0.972, 0.5118, 0.1558], ["O", 0.577, 0.9751, 0.4127]]}, "structure_after_r2scan": {"lattice_angstrom": [[10.814, 0.15, -0.05], [0.15, 10.732, -0.163], [-0.05, -0.163, 10.998]], "sites_fractional": [["Hf", 0.1397, 0.4224, 0.2309], ["Hf", 0.0434, 0.8881, 0.318], ["Hf", 0.5297, 0.5029, 0.2024], ["Mg", 0.9834, 0.4076, 0.4566], ["Hf", 0.3104, 0.6865, 0.3329], ["O", 0.6136, 0.5516, 0.5704], ["O", 0.9019, 0.2385, 0.8918], ["Hf", 0.9281, 0.0388, 0.9106], ["O", 0.2655, 0.6011, 0.7203], ["O", 0.9852, 0.3199, 0.2997], ["O", 0.5458, 0.0764, 0.1955], ["O", 0.1484, 0.8651, 0.1633], ["O", 0.2127, 0.2151, 0.7892], ["Hf", 0.1808, 0.1676, 0.4488], ["O", 0.6687, 0.8008, 0.9944], ["O", 0.1986, 0.7655, 0.9515], ["O", 0.4101, 0.444, 0.6227], ["O", 0.6869, 0.8333, 0.2452], ["Mg", 0.918, 0.9331, 0.647], ["O", 0.5623, 0.2596, 0.7792], ["Mg", 0.856, 0.5898, 0.264], ["O", 0.1559, 0.7679, 0.4055], ["Hf", 0.784, 0.6257, 0.5789], ["O", 0.2815, 0.3675, 0.1135], ["Hf", 0.4546, 0.626, 0.6541], ["O", 0.5637, 0.286, 0.5108], ["Hf", 0.2383, 0.3986, 0.7174], ["Hf", 0.5094, 0.8787, 0.2232], ["O", 0.5993, 0.0485, 0.9037], ["O", 0.9533, 0.8581, 0.9919], ["O", 0.9992, 0.0882, 0.7224], ["O", 0.7619, 0.2227, 0.6696], ["O", 0.3995, 0.5228, 0.3675], ["O", 0.5405, 0.5369, 0.0193], ["O", 0.5094, 0.9769, 0.6728], ["Hf", 0.8945, 0.1672, 0.2503], ["Hf", 0.7602, 0.9107, 0.4189], ["O", 0.0591, 0.2881, 0.0744], ["O", 0.1164, 0.0546, 0.9373], ["O", 0.3624, 0.8781, 0.3343], ["Hf", 0.4989, 0.9013, 0.8847], ["O", 0.5018, 0.3192, 0.2899], ["O", 0.0551, 0.4117, 0.7476], ["O", 0.7702, 0.6688, 0.7606], ["Hf", 0.2416, 0.9373, 0.026], ["Hf", 0.4959, 0.3828, 0.9113], ["Hf", 0.6616, 0.633, 0.9004], ["Hf", 0.2102, 0.2494, 0.9809], ["O", 0.2495, 0.302, 0.562], ["O", 0.875, 0.9702, 0.2657], ["Hf", 0.1844, 0.0334, 0.7444], ["O", 0.3219, 0.951, 0.8454], ["O", 0.1332, 0.504, 0.4033], ["O", 0.3164, 0.3902, 0.8848], ["O", 0.5145, 0.7323, 0.8001], ["O", 0.5733, 0.5008, 0.7893], ["Hf", 0.1223, 0.7032, 0.7869], ["Hf", 0.8102, 0.8688, 0.1075], ["O", 0.708, 0.76, 0.49], ["O", 0.8269, 0.4374, 0.6474], ["O", 0.7527, 0.0028, 0.5754], ["O", 0.7606, 0.1593, 0.3648], ["O", 0.9908, 0.6508, 0.6566], ["O", 0.0738, 0.073, 0.3268], ["Hf", 0.939, 0.2673, 0.6987], ["Mg", 0.0489, 0.6564, 0.4862], ["Hf", 0.4127, 0.9468, 0.5122], ["O", 0.085, 0.8743, 0.7339], ["O", 0.9411, 0.862, 0.4742], ["O", 0.8931, 0.5687, 0.4356], ["O", 0.3971, 0.7528, 0.5343], ["O", 0.248, 0.2851, 0.3268], ["O", 0.8161, 0.0525, 0.0611], ["O", 0.0216, 0.2449, 0.5347], ["O", 0.9358, 0.748, 0.206], ["O", 0.3003, 0.1173, 0.0684], ["O", 0.695, 0.5274, 0.2337], ["Hf", 0.6613, 0.0774, 0.7254], ["Hf", 0.3902, 0.3578, 0.4505], ["Hf", 0.8919, 0.3742, 0.0334], ["Mg", 0.9121, 0.5422, 0.7904], ["O", 0.2016, 0.611, 0.1913], ["O", 0.465, 0.6894, 0.221], ["O", 0.3918, 0.133, 0.434], ["O", 0.4256, 0.8883, 0.0541], ["O", 0.7901, 0.2741, 0.1336], ["O", 0.8061, 0.9732, 0.7965], ["Hf", 0.0731, 0.6929, 0.0755], ["Hf", 0.5772, 0.1587, 0.3658], ["O", 0.0289, 0.6114, 0.9118], ["Hf", 0.64, 0.3743, 0.6532], ["O", 0.7968, 0.4972, 0.933], ["Mg", 0.4005, 0.228, 0.1689], ["Mg", 0.6489, 0.1476, 0.0579], ["O", 0.5311, 0.2873, 0.0531], ["O", 0.2377, 0.0214, 0.5671], ["O", 0.9812, 0.5151, 0.1387], ["O", 0.5695, 0.9701, 0.4082]]}, "run_times": ["r²SCAN and HSE06 on the channel in our DFT code, 2 runs (3 to 12 atoms): 10 to 58 s each on 16 vCPUs (AMD EPYC).", "melt, quench and vibrations of the glass with PET-MAD, 6 runs (98 atoms): 1,162 to 2,651 s each on 4 vCPUs (AMD EPYC, Intel Xeon).", "r²SCAN relaxation of the glass in our DFT code, 6 runs (98 atoms): 187 to 298 s each on 16 vCPUs (AMD EPYC).", "levels of the glass in our DFT code, once with HSE06 and twice with dielectric-dependent PBE0, 6 runs (98 atoms): 358 to 426 s each on 16 vCPUs (AMD EPYC).", "melt and quench of the film with PET-MAD, 16 runs (138 atoms): 1,072 to 2,748 s each on 4 vCPUs (AMD EPYC, Intel Xeon).", "relaxation of the sheet on the film with PET-MAD and D3, 16 runs (174 atoms): 331 to 861 s each on 4 vCPUs (AMD EPYC, Intel Xeon).", "r²SCAN+rVV10 relaxation of the stack in our DFT code, 16 runs (174 atoms): 94 to 286 s each on 16 vCPUs (AMD EPYC, Intel Xeon)."]}